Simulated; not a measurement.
{"formula": "Na2UO2(P2O7)", "space_group": "Pna2_1", "property": "point defect", "of": {"defect": "Pm on Na's site", "site": ["Na", "4a", 0.1643, 0.265, 0.2672]}, "method": {"name": "r²SCAN supercell at one k-point, searched from several starting structures in PBEsol, corrected for its size, and set against HSE06's band edges, with the 4f electrons of Pm held in the core, as many as Pm³⁺ has", "program": "VASP 6.6.1, with our DFT code for the band edges and the permittivity, and pydefect 0.10.1 for the correction", "known_error": "This sort of defect wasn't checked systematically, but donors' levels deeper than 0.1 eV were 0.4 eV from measured ones on average, and anion vacancies' 0.6 eV; any level at which the 4f shell of Pm gains or loses an electron is missing, and so is any charge that needs one; formation energies were 0.5 eV off for Schottky and Frenkel pairs, nearly all in halides, and a like calculation of neutral oxygen vacancies was 0.8 eV off."}, "notes": ["Charges from +2 to 0 were calculated, in a supercell of 112 atoms whose images lie 10.7 Å apart. There, at one mean-value k-point, away from Γ, VASP relaxed twelve defect structures with PBEsol, and then, with r²SCAN, the best at each charge that the defect held. A relaxation stops, often at its first step in the second functional, once it is predicted to gain under 4 meV more in the first or 8 meV in the second, and that gain is counted. One that runs out of steps may have up to 50 meV left. The size correction (after Kumagai and Oba) uses a static permittivity of 6.5 to 11.9 by axis. Of two sites it is on the one that is lowest at a charge of +2, by 1.23 eV in PBEsol. Its other charges were started only there, and on another site its levels may differ.", "The band edges are HSE06's, by our DFT code, 4.3 eV apart. Aligned by the mean electrostatic potential, HSE06's valence-band top lies 0.75 eV below r²SCAN's, and its conduction-band bottom 0.94 eV above r²SCAN's, whose gap is 2.62 eV with the supercell's settings. These values leave out spin–orbit coupling, which narrows the ground state's gap by 0.26 eV. Unless it is said below, a deep level stays put while those edges move, so its depth changes by that edge's shift.", "Only the nearest neighbours are listed, so longer bonds may be left out.", "The remaining notes are on the crystal's structure and ground state.", "Where empty 5f levels set the gap, that in r²SCAN can be far narrower than a hybrid functional's, and we haven't tested it against measurement.", "With spin–orbit coupling a gap in r²SCAN is usually too narrow, so it needn't be nearer the real one than the gap without."], "caution": "Some of these results are doubtful; see the notes after them.", "structure": {"cell": {"a": 13.317, "b": 8.089, "c": 6.976}, "sites": [["Na", "4a", 0.0327, 0.017, 0], ["Na", "4a", 0.1643, 0.265, 0.2672], ["U", "4a", 0.2001, 0.7507, 0.2601], ["P", "4a", 0.0767, 0.3421, 0.7604], ["P", "4a", 0.0972, 0.7113, 0.7601], ["O", "4a", 0.0109, 0.8308, 0.7567], ["O", "4a", 0.0214, 0.7533, 0.2515], ["O", "4a", 0.0437, 0.5314, 0.7764], ["O", "4a", 0.14, 0.2915, 0.9337], ["O", "4a", 0.1447, 0.3164, 0.5882], ["O", "4a", 0.1762, 0.9697, 0.264], ["O", "4a", 0.1613, 0.7121, 0.5798], ["O", "4a", 0.1639, 0.7334, 0.9357], ["O", "4a", 0.2247, 0.5343, 0.2505]], "relaxed_in": "r²SCAN", "starting_structure": "a measured one from the Crystallography Open Database"}, "values": {"stable_charges": null, "transition_levels": null, "formation_energy_with_fermi_level_at_valence_band_top_eV": null, "formation_energy_with_fermi_level_in_mid_gap_eV": null}, "ground_state": {"method": "r²SCAN", "program": "our DFT code", "energy_above_hull_meV_per_atom": 0, "magnetic_order": "none"}, "notes_on_the_results": {"notes": ["The defect's levels aren't settled, since at a charge of 0 a run didn't finish or didn't settle.", "The study goes on without counting those runs of the defect, so none of the numbers below is settled. That leaves no calculated state at a charge of 0, though one there may be stable. It may lie far lower, so any formation energy below may be far too high, and any charge beyond those that were calculated is a guess. As the Fermi level rises through the gap, the defect's charge goes from +2 to +1, then 0. (+2/+1) lies 2.70 eV above the valence-band top and 1.60 eV below the conduction-band bottom. (+1/0) isn't settled: at a charge of 0, a state that holds its electron may be missing. It isn't known whether the defect can turn negative.", "At a charge of +2, it has 7 O at 2.31 to 2.52 Å, where Na had 7 O at 2.29 to 2.70 Å, and one Na atom has moved 1.1 Å away from the defect's site. At a charge of +1, with one unpaired electron and 72% of the atoms' spin on two U, it has 7 O at 2.30 to 2.53 Å, where Na had 7 O at 2.29 to 2.70 Å, and one Na atom has moved 1.1 Å away from the defect's site.", "Formation energy, not settled: −0.67 eV with the Fermi level in mid-gap (−4.98 eV at the valence-band top and 1.78 eV or less at the conduction-band bottom), under the conditions of growth that favour the defect most, with chemical potentials, counted from the elements at 0 K, of −7.65 eV for Pm and −2.44 eV for Na, in equilibrium with solid Na₄P₂O₇ from the Materials Project, solid U₂O₅ (structure by analogy), solid PmPO₄ (structure by analogy) and solid UO(PO₄) (structure by analogy). Where the energy is below zero, the defect would form until it had moved the Fermi level.", "At a charge of +1 the defect can capture a hole from the valence-band top, which frees 2.70 eV. Its luminescence isn't settled, since its levels aren't, so these numbers are only for information. The atoms then move, by 1.6 amu^½ Å in mass-weighted distance, and give 0.54 eV to phonons, so the emission peaks at 2.17 eV. Of that relaxation, 0.36 eV is the correction for the cell's size, mostly for the ions' polarisation beyond it. The motion and its forces are only those within the cell. By the forces that set off that motion, the phonons' mean energy is 99 meV, and so the Huang–Rhys factor is 5.4. That makes the band 0.54 eV wide at half its height in the cold, and 0.56 eV at 300 K. The two states' parabolas cross 2.2 eV up, which is the classical barrier to capture without light. Any error in HSE06's gap passes into these energies.", "At a charge of 0 at least one starting structure didn't settle, or rearranged the whole cell, and is left out. The 4f electrons of Pm are held in the core, so any band edge, level or trapping that they would bring is left out. Much of the conduction-band bottom lies on U, whose 5f levels r²SCAN misplaces, so the defect's levels are less sure than usual.", "The remaining notes are on the crystal's structure and ground state.", "The ground state's band edges weren't searched for again with spin–orbit coupling, so its gap with that may be too wide."]}, "run_times": {"this_property": ["Our DFT code, r²SCAN single point (56 atoms, 18 k-points): 14 s on 16 vCPUs (AMD EPYC).", "Our DFT code, HSE06 single point (56 atoms, 18 k-points): 4.5 min on 32 vCPUs (AMD EPYC).", "Our DFT code, r²SCAN single point with band energies (56 atoms, 32 k-points, bands at 4 k-points): 23 s on 16 vCPUs (AMD EPYC).", "Our DFT code, r²SCAN DFPT Γ-point phonons, permittivity and Born charges with their ground state (56 atoms, 24 k-points, 96-point k-mesh for the field's response in a reduced basis): 2.3 h on 16 vCPUs (AMD EPYC).", "pydefect, finite-size charge corrections, 10 runs: 2 to 3 s each on 4 vCPUs, summing to 23 s.", "Its runs, timed or not, include those on the perfect crystal, and any on an element, but not those behind its hull of competing phases."]}}